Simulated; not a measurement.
{"formula": "BaSrMg6", "space_group": "Amm2", "property": "Bader charges", "method": {"name": "r²SCAN, with Bader's analysis of the density", "program": "our DFT code", "known_error": "In our tests on over 100 crystals, our DFT code's and VASP's mean charges of an element differed by 0.01 e in the median, and by about 0.3 e at most, in perchlorates, where our DFT code's match a calculation with all the electrons."}, "notes": ["Sites are numbered by element in the order of the structure's list, and are given only where an element's atoms differ by 0.05 e or more.", "A Bader charge is not an oxidation state: in a salt it's usually smaller, and in an alloy it also counts how the atoms share the space.", "Our own script averages the atoms' charges, and gives any maximum of the density on a bond between two like atoms of a non-metal or metalloid to those atoms.", "Electrons between the atoms, as in an electride, count as an atom's unless the density has a maximum there."], "caution": "The crystal's structure or ground state is in some doubt; see the notes after the results.", "structure": {"cell": {"a": 5.299, "b": 7.768, "c": 12.461}, "sites": [["Ba", "2a", 0, 0, 0], ["Sr", "2b", 0.5, 0, 0.3015], ["Mg", "2a", 0, 0, 0.498], ["Mg", "2b", 0.5, 0, 0.8], ["Mg", "4d", 0, 0.1994, 0.7284], ["Mg", "4e", 0.5, 0.1997, 0.5716]], "relaxed_in": "r²SCAN", "starting_structure": "a calculated one from the Alexandria database"}, "values": {"mean_charges_e": {"Ba": 0.95, "Sr": 1.23, "Mg": -0.36}, "charges_of_unlike_sites_e": {"Mg1": -0.35, "Mg2": -0.31, "Mg3": -0.36, "Mg4": -0.4}, "mean_basin_volumes_Å3": {"Ba": 33.2, "Sr": 24.6, "Mg": 33.1}}, "ground_state": {"method": "r²SCAN", "program": "our DFT code", "energy_above_hull_meV_per_atom": 110, "magnetic_order": "none"}, "notes_on_the_results": {"notes": ["The remaining notes are on the crystal's structure and ground state.", "Learned potentials relaxed some other structures of this formula and put them higher, and DFT didn't calculate them, so one may still be lower."]}, "run_times": {"this_property": ["Our DFT code, r²SCAN single point with Bader charges (8 atoms, 336 k-points): 44 s on 4 vCPUs (Intel Xeon)."]}}